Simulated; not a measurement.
{"formula": "SmAlO3", "space_group": "Pnma", "property": "the elastic constants, and the bulk, shear and Young's moduli", "method": {"name": "small strains, starting from the crystal as relaxed in vdW-DF-cx", "program": "VASP 6.6.1", "run_in": "vdW-DF-cx", "as_run": ["VASP strained the relaxed crystal, in vdW-DF-cx."], "in_general": "The cell is strained slightly along each independent direction, its atoms are relaxed, and the elastic constants are read from the stresses, in the ground state's own method and magnetic order. The moduli are Hill's means for a dense polycrystal at 0 K. They say how a perfect crystal gives at first, and nothing of when it yields or breaks. Our DFT code, VASP or ABINIT gives the forces and stresses, and our own scripts fit the constants to them. Outside our DFT code they also relax the atoms, and they correct VASP's stress for its cutoff.", "caveats": ["Our PAW files hold the 4f electrons of Sm in the core, as those of a trivalent ion, so its 4f moments and levels are left out unless a method treats that shell by name."]}, "notes": ["VASP strained the relaxed crystal, in vdW-DF-cx."], "structure": {"cell": {"a": 5.296, "b": 7.473, "c": 5.284}, "sites": [["Sm", "4c", 0.0314, 0.25, 0.4924], ["Al", "4a", 0, 0, 0], ["O", "4c", 0.4891, 0.25, 0.5693], ["O", "8d", 0.2209, 0.5371, 0.7216]], "relaxed_in": "vdW-DF-cx", "starting_structure": "a measured one from the Crystallography Open Database"}, "values": {"bulk_modulus_in_GPa": 193, "shear_modulus_in_GPa": 119, "Young's_modulus_in_GPa": 296}, "notes_on_the_results": {"notes": ["Elastic constants in GPa (atoms relaxed under strains of about 1%, x along a and y in the plane of a and b): C₁₁ = 301, C₁₂ = 103, C₁₃ = 117, C₂₂ = 330, C₂₃ = 149, C₃₃ = 386, C₄₄ = 142, C₅₅ = 101, C₆₆ = 143.", "A polycrystal, by Hill's mean: bulk modulus 193 GPa, shear modulus 119 GPa, Young's modulus 296 GPa, Poisson's ratio 0.24."]}, "run_times": {"this_calculation": ["The learned potential PET-OMat, finite-difference Hessian to precondition DFT's relaxation, 7 runs (20 atoms): 7 to 17 s each on 4 vCPUs, summing to 79 s.", "VASP, vdW-DF-cx relaxation in a fixed cell for the elastic constants, 7 runs (20 atoms, 96 k-points): from 88 s (2 steps) to 4.6 min (3 steps) on 32 vCPUs, summing to 19 min.", "Together these used 10 vCPU-hours."]}}